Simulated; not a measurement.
{"formula": "Rb6Si2O7", "space_group": "P2_1/c", "property": "refractive index and optical absorption", "method": {"name": "r²SCAN by independent particles, moved to HSE06's gap, without excitons, local fields, phonons or spin–orbit coupling", "program": "dft", "known_error": "In our tests on 54 crystals with direct gaps over 1.2 eV, it missed the refractive index measured below the gap by 3% on average, while Abbe numbers were about a quarter too high, and absorption near the edge was often only half the measured."}, "notes": ["The remaining notes are on the crystal's structure and ground state.", "The gap in r²SCAN is typically 20 to 30% too narrow, by our tests."], "values": {"refractive_index_at_long_wavelengths": 1.61, "electronic_permittivity": 2.58, "refractive_index_at_589_nm": 1.62, "birefringence_at_long_wavelengths": 0.005, "birefringence_at_589_nm": 0.006, "abbe_number": 55, "onset_of_direct_absorption_at_1_per_μm_eV": 5.94, "onset_above_band_gap_eV": 1.11, "onset_of_direct_absorption_at_10_per_μm_eV": 6.51, "direct_absorption_at_589_nm_per_μm": 0, "efficiency_of_an_ideal_solar_cell_0.5_μm_thick_by_direct_absorption_percent": 0.0}, "structure": {"cell": {"a": 6.755, "b": 9.21, "c": 11.32, "beta": 125.57}, "sites": [["Rb", "4e", 0.1089, 0.2226, 0.2239], ["Rb", "4e", 0.293, 0.5257, 0.0458], ["Rb", "4e", 0.4801, 0.1477, 0.0915], ["Si", "4e", 0.1666, 0.6316, 0.6234], ["O", "2a", 0, 0, 0], ["O", "4e", 0.0039, 0.2234, 0.4346], ["O", "4e", 0.2296, 0.5779, 0.7789], ["O", "4e", 0.4116, 0.6555, 0.6288]], "relaxed_in": "r²SCAN", "starting_structure": "a measured one from the Crystallography Open Database"}, "ground_state": {"method": "r²SCAN", "program": "dft", "energy_above_hull_meV_per_atom": 0, "magnetic_order": "none"}, "notes_on_the_results": {"notes": ["Every transition is moved up by 0.94 eV, which makes the least direct gap 4.84 eV, as in HSE06. That is also its band gap.", "The transition across r²SCAN's least direct gap, at Γ, is forbidden or nearly so: its Kane energy 2|p|²/m is under 0.01 eV. The first transition at that point whose mean Kane energy is 1 eV or more lies 1.24 eV higher.", "Direct absorption that is under 1 per μm, but can still matter in a thick piece, begins at the least direct gap of 4.84 eV.", "Some polarisation reaches 1 per μm at 5.71 eV, and at 6.03 eV all of them do, a spread of 0.32 eV. The first polarisation lies at 12° from a and the last along b, 90° apart.", "Up to 12 eV, the mean ε₂, smoothed, has peaks of 1.3 at 7.3 eV and 2.2 at 10.1 eV.", "The onsets share the error of HSE06's gap. In our tests on crystals other than halides to which it gave 4 to 6 eV, HSE06 missed 14 measured band gaps by 0.4 eV on average, nearly always too narrow, and 28 edges of absorption by as much, either way."]}, "run_times": {"this_property": ["HSE06 single point with band energies (30 atoms, 12 k-points, bands at 6 k-points): 37 s on 16 vCPUs (AMD EPYC).", "r²SCAN single point with independent-particle optics, 2 runs (30 atoms, 36 k-points): 17 s (1 k-point for the optics, 60 empty bands) and 4.2 min (111 empty bands) on 16 vCPUs (AMD EPYC).", "Together these used 81 vCPU-minutes."]}}